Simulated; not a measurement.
{"material": "amorphous B₅₈Si₃₅Al₇ oxide", "family": "silicate glasses and oxynitrides", "design": {"base": "B", "second": "Si", "second_percent": 35, "third": "Al", "third_percent": 7, "fourth": null, "fourth_percent": 0, "nitrogen": 0}, "nominal_atomic_percent": {"Al": 2.62, "B": 21.68, "O": 62.62, "Si": 13.08}, "method": "One cell of this glass, which learned potentials quenched from the melt and DFT then relaxed. One cell's values scatter about the glass's. Springs kept the hot anions from pairing. So fast a quench leaves more disorder than a real glass has, and the composition may really crystallise or unmix. VASP then calculated the cells in r²SCAN+rVV10 at one k-point, without spin. A cell counts as relaxed if no force is over 0.15 eV/Å. A learned potential proposes how the ions follow a strain or a field, and directions in which it slides are pinned. That can leave one cell's modulus a fifth too high. The moduli are Voigt's averages, an upper bound. Neighbours are counted within 1.32 times the cation's usual distance to its three nearest anions, and their means are over the cations. The mean bond length averages each kind of bond's median. The formation energy is from the elements' crystals and molecules, whose runs had their own cutoff and k-meshes, with no correction. The electrons' responses are plain r²SCAN's. The spectrum is of independent electrons on a finer mesh, with the empty bands raised by HSE06's shift. Tauc's line is fitted where α is 30,000 to 200,000 per cm, and no gap is given where it ends well below the cells' lowest transitions. The index is at 633 nm, from ε∞ in a finite field, with that spectrum's dispersion.", "check_against_measurements": {"summary": "Against measurements on dense films and bulk glasses of oxides and oxynitrides, this method's mean error, and its root-mean-square error in a change, were: density 1% low and 5% (45 cases); Young's modulus 18% low and 21% (29 cases); index 1% high and 3% (34 cases); dielectric constant κ 3% low and 37% (76 cases); Tauc gap 13% low and 23% (31 cases, and 1 with no value). Over amorphous materials of all sorts, they were 1% high and 2% for 50 bond lengths, and 1% high and 13% for 53 coordination numbers. No formation energy or thermal conductivity was compared.", "properties": {"density": {"bar": "met", "least_change_taken_as_resolved": "12%"}, "Young's modulus": {"bar": "missed, with an error in a change of 21% (23% among films), against a bar of 11% and 64% for predicting no change", "least_change_taken_as_resolved": "26%"}, "refractive index": {"bar": "missed, with an error in a change of 4.1% among films, against a bar of 3.5% and 19% for predicting no change", "least_change_taken_as_resolved": "7%"}, "dielectric constant κ": {"bar": "missed, with an error in a change of 37% (45% among films), against a bar of 15% and 90% for predicting no change", "least_change_taken_as_resolved": "57%"}, "Tauc gap": {"bar": "missed, with an error in a change of 23%, against a bar of 9% and 39% for predicting no change", "least_change_taken_as_resolved": "26%"}, "mean bond length": {"bar": "missed, with an error in a change of 2.7% among films, against a bar of 2% and 22% for predicting no change", "least_change_taken_as_resolved": "4%"}, "mean coordination number": {"bar": "missed, with an error in a change of 13% (15% among films), against a bar of 10% and 69% for predicting no change", "least_change_taken_as_resolved": "17%"}}}, "atoms_in_the_cell": {"Al": 3, "B": 21, "O": 62, "Si": 13}, "density_g_per_cm3": 1.824, "youngs_modulus_gpa": 27.791, "mean_coordination": 3.405, "mean_bond_length_angstrom": 1.507, "formation_energy_ev_per_atom": -2.708, "static_dielectric_constant": 3.403, "refractive_index": 1.421, "tauc_gap_ev": 7.993, "bulk_modulus_gpa": 19.188, "shear_modulus_gpa": 11.04, "electronic_dielectric_constant": 2.0, "hse06_gap_between_levels_at_gamma_ev": 6.389, "failures": [], "structure_from_the_learned_potential": {"cubic_cell_side_angstrom": 11.204, "positions_angstrom": {"Al": [[3.206, 2.577, 1.276], [5.869, 5.334, 4.744], [8.364, 8.802, 2.778]], "B": [[0.116, 1.104, 9.16], [2.572, 3.17, 8.645], [3.458, 7.117, 9.816], [6.797, 5.88, 8.524], [9.658, 6.458, 0.015], [5.288, 7.382, 0.189], [3.882, 9.203, 5.647], [2.347, 4.646, 1.068], [0.627, 6.386, 1.329], [7.078, 2.837, 4.72], [8.793, 5.996, 3.475], [3.748, 6.482, 4.377], [1.291, 8.071, 9.032], [8.936, 2.937, 6.038], [1.194, 10.323, 9.689], [4.895, 1.446, 10.611], [4.338, 4.969, 8.698], [10.324, 4.809, 5.02], [9.696, 10.66, 4.725], [6.017, 10.291, 2.481], [0.143, 3.559, 8.981]], "O": [[4.339, 5.867, 5.416], [0.433, 4.989, 4.724], [2.475, 1.802, 8.69], [9.436, 5.798, 4.671], [9.047, 7.352, 10.396], [1.868, 5.892, 0.983], [4.689, 6.735, 1.222], [10.02, 3.686, 5.701], [0.783, 9.77, 6.496], [6.857, 7.218, 8.846], [4.301, 1.457, 5.173], [11.136, 0.743, 7.821], [0.853, 7.58, 5.098], [3.26, 10.241, 4.986], [2.587, 6.05, 3.802], [6.541, 9.081, 3.143], [2.538, 10.49, 9.455], [11.049, 2.356, 9.555], [1.114, 7.512, 7.79], [6.72, 6.918, 4.665], [8.167, 2.923, 1.161], [8.239, 0.642, 11.068], [3.732, 0.02, 7.29], [0.55, 9.169, 9.395], [8.749, 9.664, 1.357], [3.823, 3.707, 8.505], [4.55, 7.774, 10.32], [10.292, 4.384, 8.752], [9.018, 9.817, 4.123], [6.449, 4.825, 0.827], [6.636, 7.571, 0.242], [6.342, 10.502, 1.186], [3.788, 4.364, 1.02], [9.036, 5.314, 0.423], [10.962, 6.692, 0.338], [5.641, 5.17, 8.379], [6.013, 2.041, 11.112], [10.418, 0.278, 5.37], [1.699, 3.479, 1.179], [4.302, 7.627, 3.768], [5.259, 9.066, 5.594], [1.43, 3.931, 8.686], [8.611, 2.802, 7.344], [2.254, 7.723, 9.902], [7.595, 9.529, 10.134], [0.33, 6.654, 2.637], [5.296, 11.101, 3.247], [6.34, 2.222, 3.735], [8.769, 7.179, 2.841], [5.266, 4.934, 3.153], [0.443, 0.186, 10.094], [7.969, 5.228, 8.334], [8.242, 4.869, 2.889], [4.907, 0.696, 9.457], [3.815, 2.025, 2.738], [3.68, 1.602, 11.176], [8.259, 2.221, 5.076], [3.087, 8.349, 6.361], [8.115, 3.013, 9.8], [6.737, 3.981, 5.345], [3.511, 5.887, 9.256], [1.715, 0.973, 5.85]], "Si": [[5.734, 8.125, 4.358], [5.097, 5.226, 1.628], [0.486, 0.137, 6.463], [8.749, 3.842, 8.581], [7.556, 7.908, 10.134], [4.939, 1.448, 3.677], [7.631, 2.134, 11.053], [3.259, 0.434, 5.81], [1.046, 6.331, 4.065], [7.97, 4.516, 1.333], [7.764, 10.375, 0.312], [1.455, 8.288, 6.415], [3.435, 0.479, 8.81]]}}, "structure_relaxed_by_dft": {"cubic_cell_side_angstrom": 11.487, "positions_angstrom": {"Al": [[3.754, 2.694, 1.071], [5.952, 5.455, 4.966], [8.394, 8.63, 2.875]], "B": [[0.034, 1.353, 8.57], [2.486, 3.639, 8.685], [3.651, 7.481, 10.264], [6.883, 5.961, 9.17], [9.837, 6.283, 0.333], [5.515, 7.533, 0.402], [4.028, 9.495, 5.691], [2.447, 4.517, 1.401], [0.556, 6.267, 1.754], [7.258, 2.934, 5.082], [8.904, 5.855, 3.511], [3.797, 6.619, 4.688], [1.602, 8.6, 9.343], [9.096, 3.253, 6.481], [1.255, 10.952, 9.462], [5.115, 1.723, 10.303], [4.323, 5.363, 9.022], [10.499, 4.996, 5.32], [9.874, 10.304, 4.706], [6.23, 10.397, 2.584], [0.038, 3.916, 9.006]], "O": [[4.453, 6.004, 5.687], [0.338, 5.26, 5.137], [2.416, 2.276, 8.502], [9.568, 5.793, 4.703], [9.323, 7.311, 11.078], [1.767, 5.662, 1.487], [4.883, 6.905, 1.433], [10.203, 4.008, 6.192], [0.94, 10.105, 6.652], [7.218, 7.289, 9.367], [4.026, 1.525, 4.489], [11.347, 0.953, 7.255], [0.901, 7.817, 5.457], [3.443, 10.468, 4.921], [2.579, 6.205, 4.235], [6.609, 9.115, 3.218], [2.569, 11.214, 9.137], [11.205, 2.61, 8.871], [1.428, 7.969, 8.13], [6.807, 7.042, 4.804], [8.022, 2.791, 1.21], [8.446, 0.454, 0.124], [3.622, 0.59, 6.921], [0.813, 9.685, 9.639], [8.889, 9.726, 1.646], [3.731, 4.205, 8.593], [4.802, 7.975, 10.822], [10.42, 4.7, 9.251], [9.102, 9.4, 4.355], [6.514, 4.88, 1.018], [6.875, 7.662, 0.469], [6.507, 10.548, 1.268], [3.911, 4.55, 1.194], [9.125, 5.131, 0.548], [11.127, 6.381, 0.771], [5.641, 5.577, 8.758], [6.391, 1.865, 10.761], [10.662, 11.223, 5.069], [2.09, 3.223, 1.411], [4.349, 7.726, 4.0], [5.402, 9.304, 5.655], [1.334, 4.369, 8.914], [8.655, 3.206, 7.756], [2.561, 8.292, 10.246], [7.971, 9.562, 10.638], [0.343, 6.821, 2.996], [5.703, 11.315, 3.388], [6.599, 2.129, 4.184], [8.795, 6.995, 2.788], [5.339, 5.064, 3.371], [0.349, 0.479, 9.551], [7.819, 5.016, 9.425], [8.37, 4.679, 3.009], [4.882, 1.113, 9.088], [4.902, 2.015, 2.112], [4.023, 2.164, 10.969], [8.494, 2.492, 5.508], [3.231, 8.72, 6.484], [8.831, 2.725, 10.263], [6.794, 4.104, 5.57], [3.555, 6.228, 9.75], [1.581, 0.788, 5.241]], "Si": [[5.817, 8.249, 4.493], [5.208, 5.373, 1.843], [0.455, 0.042, 6.105], [8.959, 3.912, 9.18], [7.886, 7.94, 10.691], [5.33, 1.434, 3.52], [7.895, 1.946, 11.315], [3.186, 0.509, 5.381], [1.04, 6.538, 4.446], [8.009, 4.386, 1.448], [7.995, 10.451, 0.519], [1.616, 8.622, 6.664], [3.395, 0.968, 8.469]]}}, "run_times": ["melt and quench on the learned potential PET-MAD-S 1.6 (with VASP's single points, to correct its pressure), 6 runs (99 atoms): 4,042 to 4,708 s each on 4 vCPUs (AMD EPYC).", "r²SCAN+rVV10 relaxation in VASP, 6 runs (99 atoms): 222 to 1,326 s each on 16 vCPUs (AMD EPYC, Intel Xeon).", "r²SCAN response to a field in VASP, 4 runs (99 atoms): 1,326 to 1,464 s each on 16 vCPUs (AMD EPYC).", "r²SCAN+rVV10 force constants in VASP, 4 runs (99 atoms): 348 to 759 s each on 16 vCPUs (AMD EPYC, Intel Xeon).", "r²SCAN+rVV10 elastic constants in VASP, 6 runs (99 atoms): 585 to 1,079 s each on 16 vCPUs (AMD EPYC, Intel Xeon).", "HSE06 levels in VASP, 4 runs (99 atoms): 91 to 177 s each on 16 vCPUs (AMD EPYC, Intel Xeon).", "r²SCAN optical spectrum in VASP, 4 runs (99 atoms): 394 to 546 s each on 16 vCPUs (AMD EPYC).", "r²SCAN response to a field in VASP (again, by damped steps, as the Born charges had missed their sum rule) (99 atoms): 2,325 s on 16 vCPUs (AMD EPYC)."]}